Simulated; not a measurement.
{"film": "amorphous In–Ga–Zn oxide (In:Ga:Zn = 4:2:3)", "defect": "an oxygen vacancy", "method": "Plane-wave PAW DFT in VASP 6.6.1, with the potentials In_d, Ga_d_GW, Zn, O and H, at 450 eV, in a periodic amorphous cell of about 72 metal atoms, made self-consistent at the one k-point (¼, ¼, ¼). Each run begins with a rough one in PBEsol, which in a charged cell gives a BRMIX warning, as it starts from neutral atoms. Every run is a single point at a structure that r²SCAN relaxed in our DFT code, in a cell that a learned potential had quenched. A defect's structure is a minimum from a search about one site. It needn't be the lowest there, nor its charge the stable one. The cell has one defect for about 100 O, and a uniform background cancels any charge. Its O are matched to the perfect film's by the least movement, which also names any vacant site, and a distance from the defect is from the nearest of that site and its H. r²SCAN and LAK are meta-GGAs, and HSE06 is a screened hybrid. A quadrupole coupling, as NMR sees it, is C_Q = eQV_zz/h, where V_zz is the largest principal value in size of the electric field gradient at the nucleus, with the atoms at rest and no spin. η is that tensor's asymmetry, from 0 to 1, and near 1 the sign of C_Q means little. Q is 2.85783 for ²H, −25.58 for ¹⁷O, 772 for ¹¹⁵In, 107 for ⁷¹Ga and 122 for ⁶⁷Zn, in mb (Pyykkö, Mol. Phys. 116, 1328, 2018), the last good to 8%. The cores are frozen, so their polarisation is left out. The atoms described are any H, any hydroxyl's O, the nearest metal to any H on metal and, where electrons are trapped, the nearby metal or pair of metals whose spheres gain most s electrons in r²SCAN. Beside an H, those must also match the metals that hold the electrons in our DFT code. If that leaves no O or no metal, the most changed one is added, which is that within 4 Å whose 1s level the defect moves most, up or down. In, Ga and Zn count as bonded to O within 2.65, 2.35 and 2.5 Å, and to H within 2.45, 2.2 and 2.25, and H to O within 1.3.", "film's_making": "The film is modelled by 6 cubic, periodic and stoichiometric cells of 168 atoms, with no surface and no hydrogen of their own. A learned potential cooled each from a melt, at 10 K/ps from 1,900 to 700 K, at no pressure. 2 more of this film's cells were dropped for beginning to crystallise. r²SCAN relaxed the cells to zero pressure, though a cube keeps a shear stress of about 1 GPa, and aged them: it put a vacancy (neutral, and +2) or a proton at each O, or a hydride beside each metal atom, relaxed, undid that and relaxed again, and kept any form that was over 0.04 eV lower with no O–O or metal–metal bond. A wider search can still find lower ones. A sputtered or ALD film isn't made so, and its structure may differ.", "known_errors": "Against PySCF's r²SCAN with all electrons in 11 small molecules, the gradients at In, Ga and Zn were on average 10 to 12% too small with the usual potentials, and 2 to 4% with semicore ones, which free the next s and p shells. With either they were about 4% too small at O, and 3% too large at H. In four cells of amorphous InGaZnO₄, semicore potentials raised In's by 10%, Ga's by 9% and Zn's by 4%. No value here is corrected for that. In five defects' cells with the usual potentials, a cutoff of 600 eV or four k-points moved an element's in r²SCAN by under 1% on average. No larger cell was tried, and no second code has repeated a film.", "lab_check": "Against seven measured couplings of Zn, Ga and O in crystalline oxides and hydroxides, r²SCAN's median miss was 20%, which misses our bar of 15%, LAK's 20% and HSE06's 18%. r²SCAN's were 20 to 26% too small at three Ga, 43% at the one Zn, and up to 17% too large at three O. With semicore potentials, which we tried afterwards, its median miss was 18%. We found none at In or H, or in a film.", "series": "Quadrupole couplings: oxygen vacancies in amorphous In–Ga–Zn oxide (In:Ga:Zn = 4:2:3)", "cell": {"name": "cell 2, site 113", "atoms_with_no_defect": "In32 Ga16 Zn24 O96", "side_Å": 12.93, "film's_density_g/cm³": 6.04}, "charge": "+2", "metals_about_the_vacant_site_in_the_perfect_film": "In3", "atoms_within_4_Å_of_the_defect_or_described_below,_by_their_numbers_in_this_cell,_xyz_in_Å": "the vacant site: 0.00 0.00 0.00; O 94: 0.89 -1.89 -0.34; In 3: 0.27 -0.81 -2.14; In 15: 0.05 -1.31 1.99; O 141: -2.02 -0.80 1.48; In 14: -0.18 2.63 0.49; O 88: -1.80 1.96 -0.77; O 109: 1.83 2.11 0.61; O 87: 2.06 -0.74 1.90; Ga 44: 2.61 -1.39 0.27; O 136: -1.55 -1.69 -1.89; Zn 57: -2.51 -1.75 -0.16; O 158: 1.80 0.45 -2.76; O 159: -1.29 0.65 -3.09; O 120: 3.36 -0.18 -0.83; In 16: 2.57 1.91 -1.34; O 112: 0.48 3.10 -1.52; Ga 36: -0.96 2.46 -2.54; O 95: -1.10 2.63 2.30; O 153: -0.42 -3.31 1.54; Ga 41: 0.58 -3.82 0.01", "about_this_form": ["The film doesn't go back once this defect is undone, so its changes include a lasting rearrangement."], "nuclei": [{"nucleus": "¹⁷O of atom 94", "is": "the most changed O within 4 Å", "neighbours_(and_how_many_O_each_metal_has)": "Ga at 1.90 Å (4 O), Ga at 1.99 Å (4 O), In at 2.19 Å (5 O), In at 2.54 Å (5 O)", "from_the_defect_Å": 2.11, "in_the_perfect_film": "Ga at 1.85 Å (4 O), Ga at 1.85 Å (4 O), In at 2.21 Å (6 O)", "moved_from_there_Å": 0.75, "in_the_perfect_film_in_r²SCAN": {"C_Q_MHz": 4.72, "η": 0.47}, "C_Q_MHz": {"r²SCAN": -2.94, "LAK": -2.89, "HSE06": -3.01}, "η": {"r²SCAN": 0.84, "LAK": 0.76, "HSE06": 0.9}}, {"nucleus": "¹¹⁵In of atom 3", "is": "the most changed metal within 4 Å", "neighbours": "O at 2.04, 2.07, 2.11, 2.19 and 2.34 Å; nearest metal Ga at 3.31 Å", "from_the_defect_Å": 2.31, "in_the_perfect_film": "O at 2.09, 2.11, 2.15, 2.17, 2.21 and 2.45 Å; nearest metal Ga at 3.29 Å", "moved_from_there_Å": 0.24, "in_the_perfect_film_in_r²SCAN": {"C_Q_MHz": 203, "η": 0.71}, "C_Q_MHz": {"r²SCAN": -360, "LAK": -358, "HSE06": -385}, "η": {"r²SCAN": 0.44, "LAK": 0.43, "HSE06": 0.43}}], "other_atoms_within_4_Å": {"columns": "the atom (and its neighbours), its distance from the defect in Å, C_Q in MHz in the perfect film in r²SCAN, the same here in r²SCAN, LAK and HSE06, and η here in r²SCAN", "rows": ["In 15 (5 O) 2.38 -162 254 248 269 0.36", "O 141 (InGaZn) 2.62 4.76 5.72 5.36 5.95 0.84", "In 14 (5 O) 2.68 -158 381 376 404 0.61", "O 88 (In2Ga) 2.77 4.20 4.58 4.20 4.88 0.85", "O 109 (In3) 2.86 5.34 5.34 4.97 5.59 0.38", "O 87 (In2Ga) 2.89 6.28 6.35 5.96 6.59 0.46", "Ga 44 (4 O) 2.97 6.6 17.8 18.0 18.6 0.10", "O 136 (InGaZn2) 2.97 2.27 3.14 2.94 3.23 0.42", "Zn 57 (4 O) 3.06 25.2 22.9 23.3 23.6 0.30", "O 158 (In3Zn) 3.32 -3.31 -4.44 -4.29 -4.56 0.57", "O 159 (InGa2Zn) 3.41 -1.79 -1.41 -1.30 -1.51 0.82", "O 120 (In2GaZn) 3.46 -2.57 -2.99 -2.85 -3.11 0.19", "In 16 (6 O) 3.47 -251 -284 -280 -301 0.61", "O 112 (In3Ga) 3.48 2.78 2.05 2.00 2.11 0.97", "Ga 36 (5 O) 3.66 13.4 7.3 7.5 7.4 0.73", "O 95 (InZn2) 3.66 3.92 3.64 3.34 3.79 0.60", "O 153 (InGa2) 3.68 5.40 3.71 3.55 3.84 0.46", "Ga 41 (4 O) 3.86 18.4 31.7 31.7 32.6 0.39"]}, "run_times": ["r²SCAN ground state, with core levels and field gradients, in VASP, 2 runs (167 to 168 atoms): 508 to 762 s each on 16 vCPUs (Intel Xeon).", "LAK ground state, with core levels and field gradients, in VASP (167 atoms): 636 s on 16 vCPUs (Intel Xeon).", "HSE06 ground state, with core levels and field gradients, in VASP (167 atoms): 3,733 s on 16 vCPUs (AMD EPYC)."]}